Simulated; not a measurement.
{"formula": "VOF2", "space_group": "P1", "property": "orbital make-up of the electronic states", "method": {"name": "r²SCAN+U (U = 1 eV on V), with Löwdin's projections of the states", "program": "our DFT code", "known_error": "In our tests on eleven compounds of Cr to Ni, VASP's U, which acts on other orbitals than our DFT code's, gave the d states 1 to 9 points more of the valence edge, in one made the lowest empty state another band's, and moved the d states' centre up by up to 0.4 eV and the anion's p down by up to 0.6 in the five where those were compared, while another choice of orbitals often changes a share by 10 to 60% of itself."}, "notes": ["Our DFT code projects the states on free atoms' orbitals, made orthogonal by Löwdin's method, and our own script averages over energy, so counts and shares are approximate.", "A shell's centre is the mean energy of the middle 80% of its filled states, over all its element's atoms, and its marks are the means around their 10% and 90% points. Its count includes its share of the bonds, so a formally empty shell has one too.", "What a shell has below the lowest energy that is counted, as in the 2s bands of N, O and F, is left out, so its count can be short.", "Energies are from the valence-band top, and states are counted down to −12 eV. A shell may have gaps between its marks, so its centre is a mean and needn't be a level. Weight in a distant band can pull a mark far out, and the centre too.", "The U lowers the filled states of the shell that it acts on and raises the empty ones, so these figures depend on its size.", "The shares of the highest filled and the lowest empty state are means over any states that are degenerate with them. Those within 0.3 eV can differ, since a flatter band nearby can outweigh that state.", "The rest of the states lies in shells that aren't named, such as most elements' outer s, or in no orbital, as between the atoms. Most metals' empty p shells aren't projected on, so their neighbours' counts and shares take in part of that weight.", "The remaining notes are on the crystal's structure and ground state.", "In our tests on five chlorides and bromides, the gap in r²SCAN with a U was up to 1.5 eV too narrow. We have tested no fluoride, whose gap may be several eV too narrow.", "r²SCAN+U can choose the wrong magnetic order, or give one to a crystal that really has none."], "caution": "The crystal's structure or ground state is in some doubt; see the notes after the results.", "structure": {"cell": {"a": 5.121, "b": 5.12, "c": 13.101, "alpha": 89.46, "beta": 89.8, "gamma": 60.45}, "sites": [["V", "1a", 0, 0, 0], ["V", "1a", 0.0147, 0.9595, 0.4949], ["V", "1a", 0.3048, 0.3315, 0.8373], ["V", "1a", 0.3417, 0.3588, 0.3287], ["V", "1a", 0.6331, 0.6385, 0.6662], ["V", "1a", 0.693, 0.6684, 0.1625], ["O", "1a", 0.0876, 0.679, 0.4187], ["O", "1a", 0.0996, 0.2494, 0.9134], ["O", "1a", 0.348, 0.74, 0.5876], ["O", "1a", 0.4194, 0.5562, 0.2491], ["O", "1a", 0.5858, 0.4296, 0.7512], ["O", "1a", 0.9014, 0.7495, 0.0879], ["F", "1a", 0.0057, 0.3825, 0.2514], ["F", "1a", 0.249, 0.1001, 0.4227], ["F", "1a", 0.2672, 0.6677, 0.9177], ["F", "1a", 0.3204, 0.9363, 0.0905], ["F", "1a", 0.4218, 1.0027, 0.7434], ["F", "1a", 0.6021, 0.9694, 0.2645], ["F", "1a", 0.6642, 0.2673, 0.4234], ["F", "1a", 0.6775, 0.0667, 0.9126], ["F", "1a", 0.7288, 0.3352, 0.0811], ["F", "1a", 0.7533, 0.9202, 0.5874], ["F", "1a", 0.9235, 0.3355, 0.5871], ["F", "1a", 0.9978, 0.5975, 0.7466]], "relaxed_in": "r²SCAN+U (U = 1 eV on V)", "starting_structure": "a calculated one from the Materials Project"}, "values": {"filled_shells": {"V 3d": {"electrons_per_atom": 2.9, "centre_eV": -3.74, "lower_mark_eV": -6.5, "upper_mark_eV": -0.3}, "O 2p": {"electrons_per_atom": 4.6, "centre_eV": -3.75, "lower_mark_eV": -5.8, "upper_mark_eV": -2.3}, "F 2p": {"electrons_per_atom": 5.6, "centre_eV": -4.88, "lower_mark_eV": -6.6, "upper_mark_eV": -3.1}}, "shares_within_0.3_eV_of_the_valence_band_top_percent": {"V 3d": 77, "F 2p": 14, "O 2p": 7, "the rest": 1}, "shares_within_0.3_eV_of_the_conduction_band_bottom_percent": {"V 3d": 79, "O 2p": 12, "F 2p": 7, "the rest": 2}, "shares_of_the_highest_filled_state_percent": {"V 3d": 72, "F 2p": 17, "O 2p": 10, "the rest": 1}, "shares_of_the_lowest_empty_state_percent": {"V 3d": 81, "O 2p": 11, "F 2p": 5, "the rest": 3}, "other_spins_edge_below_the_valence_band_top_eV": 1.74, "other_spins_edge_above_the_conduction_band_bottom_eV": 0.35, "top_and_bottom_have_opposite_spins": false}, "ground_state": {"method": "r²SCAN+U", "program": "our DFT code", "energy_above_hull_meV_per_atom": 26, "magnetic_order": "ferromagnetic", "kind_of_order_is_decided_in_this_method": false}, "notes_on_the_results": {"notes": ["The remaining notes are on the crystal's structure and ground state.", "The crystal lies 26 meV per atom above another structure of this formula, one from our own calculations in space group Cc.", "The magnetic order is undecided, since the lowest states are too close to rank with confidence.", "The electrons with a U may settle in several states, and this is the lowest that a search found in this cell."]}, "run_times": {"this_property": ["Our DFT code, r²SCAN+U single point with density of states (24 atoms, 108 k-points, 845-point k-mesh for the density of states, spin-polarised): 7.2 min on 16 vCPUs (AMD EPYC)."]}}